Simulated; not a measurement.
{"formula": "BaInGa2", "space_group": "Pnma", "property": "plasma frequency and Fermi velocity", "method": {"name": "r²SCAN", "program": "The DFT code and BoltzTraP2 26.3.1", "known_error": "In our tests on 28 metals, its plasma frequencies missed the measured ones by 13% in the median and were mostly too high, most of all in the magnets Fe and FeSn, at 1.7 and 2.6 times the measured."}, "notes": ["BoltzTraP2 interpolated the bands from 590 irreducible k-points. The sums over the Fermi surface are at 300 K, without spin–orbit coupling. The plasma frequency is Drude's, unscreened. All electrons are taken to have one mean free path λ, which isn't calculated. Correlations that make electrons heavier are left out."], "values": {"plasma_frequency_eV": 3.0, "rms_fermi_velocity_1e5_m_per_s": 5.13, "resistivity_times_mean_free_path_1e-16_ohm_m2": 29.2, "lowest_plasma_frequency_eV": 2.25, "highest_plasma_frequency_eV": 4.06, "resistivity_times_mean_free_path_along_best_axis_1e-16_ohm_m2": 16.3, "resistivity_times_mean_free_path_along_worst_axis_1e-16_ohm_m2": 53.8}, "structure": {"cell": {"a": 7.882, "b": 4.547, "c": 12.064}, "sites": [["Ba", "4c", 0.1315, 0.25, 0.1338], ["In", "4c", 0.1461, 0.25, 0.438], ["Ga", "4c", 0.0345, 0.25, 0.6603], ["Ga", "4c", 0.2016, 0.25, 0.8434]], "relaxed_in": "r²SCAN", "starting_structure": "a calculated one from the Alexandria database"}, "ground_state": {"method": "r²SCAN", "program": "dft", "energy_above_hull_meV_per_atom": 32, "magnetic_order": "none"}, "notes_on_the_results": {"notes": ["The plasma frequency is 4.06 eV along b, 2.34 along c and 2.25 along a, with a root mean square of 3.00. On their own k-mesh, these sums have 0.35 states per eV and atom at the Fermi level.", "The resistivity times λ is 16.3 × 10⁻¹⁶ Ω m² along b, 43.4 along c and 53.8 along a, with a harmonic mean of 29.2."]}, "run_times": {"this_property": ["r²SCAN single point with band energies, 7 runs (16 atoms, 120 k-points): from 14 s (bands at 102 k-points) to 59 s (bands at 320 k-points) on 16 vCPUs, summing to 4.7 min.", "BoltzTraP2, band interpolation and Boltzmann transport, 4 runs (16 atoms, 6 bands): from 3 s (42 irreducible k-points) to 4 s (590 irreducible k-points) on 4 vCPUs (AMD EPYC), summing to 15 s.", "Together these used 75 vCPU-minutes."]}}